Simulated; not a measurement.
{"material": "amorphous Hf₅₃Al₃₉Nb₈ oxide", "nominal_atomic_percent": {"Al": 13.71, "Hf": 18.63, "Nb": 2.81, "O": 64.85}, "how_its_cells_were_made": "The learned potential PET-MAD-S 1.6 cooled 6 melts of about 97 atoms (starting temperature 3600 to 4400 K) at 79 to 97 K/ps, with its pressure corrected to DFT's, to 45% of their starting temperature, and then to 300 K in a few ps. VASP, in r²SCAN+rVV10 without spin, then relaxed each glass's atoms and volume at 0 K. Springs kept the hot anions from pairing. So fast a quench leaves more disorder than a real glass has, and the composition may really crystallise or unmix.", "cell": "Number 4 of 6. One cell's values scatter about the glass's.", "atoms_in_the_cell": {"Al": 13, "Hf": 18, "Nb": 3, "O": 63}, "structure": {"method": "A learned potential's quench, last relaxed in r²SCAN+rVV10 by our DFT code.", "cubic_cell_side_angstrom": 10.541, "positions_angstrom": {"Al": [[1.88, 6.08, 7.94], [6.94, 0.08, 9.13], [9.68, 5.73, 2.14], [2.36, 1.17, 10.24], [2.44, 3.99, 9.77], [6.42, 2.34, 0.88], [3.75, 1.94, 2.83], [4.94, 2.07, 8.59], [5.69, 4.45, 2.27], [4.85, 4.99, 7.79], [5.59, 7.79, 1.93], [0.48, 1.93, 5.78], [2.04, 9.65, 4.89]], "Hf": [[4.86, 6.89, 4.75], [2.83, 6.31, 2.01], [8.82, 2.8, 3.17], [8.33, 2.94, 7.9], [1.14, 3.51, 1.82], [9.59, 1.01, 0.4], [6.82, 7.73, 7.48], [8.77, 8.28, 0.54], [6.9, 5.83, 10.24], [2.81, 4.05, 5.18], [8.23, 7.28, 4.24], [8.01, 0.34, 5.93], [10.25, 10.35, 3.35], [10.26, 8.43, 6.54], [6.23, 3.82, 5.22], [9.99, 4.88, 5.72], [9.74, 5.72, 9.09], [4.0, 9.31, 7.76]], "Nb": [[4.9, 0.74, 5.38], [1.3, 8.92, 9.39], [3.29, 9.56, 1.87]], "O": [[2.41, 3.02, 3.31], [0.81, 0.36, 5.09], [5.77, 6.22, 8.61], [5.73, 3.45, 7.81], [8.79, 1.01, 4.13], [3.26, 4.97, 8.46], [2.8, 4.55, 0.92], [8.94, 5.99, 0.47], [5.98, 1.42, 9.94], [9.41, 9.83, 1.67], [9.21, 9.09, 4.68], [6.98, 3.42, 3.35], [6.58, 1.79, 5.47], [7.35, 1.07, 7.76], [8.05, 4.0, 6.0], [3.92, 7.97, 3.09], [7.95, 1.75, 1.51], [5.89, 9.27, 8.57], [3.04, 0.92, 1.39], [5.04, 9.4, 1.35], [6.61, 4.13, 0.73], [6.86, 7.62, 0.71], [6.16, 9.93, 5.4], [1.52, 5.34, 6.24], [9.71, 3.94, 1.76], [9.99, 4.26, 7.61], [2.0, 2.62, 6.26], [1.69, 9.58, 3.14], [0.5, 9.7, 7.95], [9.14, 7.45, 2.44], [4.44, 2.68, 4.76], [9.3, 6.74, 5.95], [5.0, 2.76, 1.92], [8.17, 7.24, 8.98], [1.11, 5.2, 9.45], [3.4, 9.96, 5.9], [6.79, 6.69, 5.73], [8.25, 9.12, 7.02], [2.54, 8.12, 0.88], [1.34, 8.22, 5.52], [4.76, 7.79, 6.63], [1.3, 2.65, 0.02], [0.06, 7.91, 10.36], [0.32, 7.06, 7.94], [4.63, 0.85, 7.37], [4.54, 5.03, 6.05], [4.97, 6.08, 1.49], [0.92, 5.64, 2.25], [3.01, 10.18, 9.38], [4.07, 0.38, 3.62], [9.0, 5.37, 3.81], [9.52, 1.65, 6.65], [3.43, 2.45, 9.41], [10.48, 3.23, 4.58], [0.88, 0.06, 10.43], [5.67, 5.25, 3.84], [8.3, 10.08, 10.06], [7.97, 4.65, 8.99], [2.67, 7.79, 8.43], [6.4, 7.75, 3.49], [9.15, 2.23, 9.52], [3.15, 5.73, 3.91], [0.02, 1.6, 2.25]]}}, "density": {"method": "The volume that VASP's r²SCAN+rVV10 gave after the learned potential's quench.", "known_error": "It was 4% from the measured density (root mean square) in 45 oxide glasses and dense films.", "g_per_cm3": 6.88}, "thermal_conductivity": {"method": "Calculated by the harmonic theory of Allen and Feldman, in r²SCAN+rVV10 without spin, by our plane-wave PAW DFT code. That relaxed the cell's atoms again at its volume, to 0.003 eV/Å, and found its force constants by perturbation theory, at 500 eV and Γ. They were interpolated to 4×4×4 wavevectors, with the long-ranged forces of the Born charges. A mode's diffusivity sums its couplings to the others by the heat flux, and we gave that sum's delta function a Gaussian's standard deviation of 1.3 meV, which is four spacings of the lower half of the modes. The modes have Bose–Einstein statistics, and the structure is frozen at every temperature. Anharmonicity, the long free paths of sound waves, any electrons' heat and a film's interfaces are left out.", "known_error": "It usually reads low, and it failed its check on films. For about 55 bulk oxide glasses at room temperature, it gave a median 0.8 of the measured value, and 0.65 to 1.1 for eight in ten. About a quarter of those were measured as diffusivities, which we multiplied by our own heat capacities. For 19 oxide and nitride films the median was 0.8 too, but that range was 0.5 to 1.6, and it predicted the changes between one laboratory's films no better than assuming none. In–Zn and In–Ga–Zn oxides read 0.45 to 0.75, and no oxide of Hf or Zr could be checked. Other temperatures are nearly unchecked, and the cold values can be much lower still, as Si₃N₄'s was at 100 K.", "at_300_k_w_per_m_k": 0.824, "along_x_y_and_z_at_300_k_w_per_m_k": [0.8, 0.9, 0.774], "by_temperature_w_per_m_k": {"100 K": 0.36, "150 K": 0.522, "200 K": 0.652, "250 K": 0.751, "300 K": 0.824, "400 K": 0.92, "500 K": 0.975, "600 K": 1.01}}, "dielectric_response": {"method": "Perturbation theory in r²SCAN+rVV10 by our DFT code, on a shifted 2×2×2 mesh, with the ions' part from the harmonic modes at Γ. One soft mode can dominate that part in a cell.", "known_error": "These weren't themselves checked against measurements. In 356 oxide cells both constants were a median 2% above those of a method in VASP, whose static constant erred by about 25% against measured oxides. That one was 1.6 to 1.8 times too high for five of nine films with much La or Zr, and only 0.4 to 0.6 of the four highest measured constants, those of Nb₂O₅, SrTa₂O₆, LaLuO₃ and a bismuth borate.", "electronic_dielectric_constant": 3.82, "static_dielectric_constant": 15.8, "mean_born_charges_e": {"Al": 2.97, "Hf": 4.84, "Nb": 5.4, "O": -2.25}}, "run_times": ["r²SCAN+rVV10 relaxation, perturbation theory with a field and Allen–Feldman sums in our DFT code (97 atoms): 513 s on 16 vCPUs (AMD EPYC)."]}